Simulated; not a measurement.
{"formula": "ScInS2", "space_group": "R3m", "property": "orbital make-up of the electronic states", "method": {"name": "r²SCAN, with Löwdin's projections of the states", "program": "our DFT code", "known_error": "In our tests on 61 crystals, our DFT code and VASP agreed within 0.05 eV on a centre and 1 point on a share nine times in ten, but another choice of orbitals often changes a share by 10 to 60% of itself, and typically moves a centre by 0.1 eV, or by 0.3 for an early metal's d and 0.7 for a metal's p."}, "notes": ["Our DFT code projects the states on free atoms' orbitals, made orthogonal by Löwdin's method, and our own script averages over energy, so counts and shares are approximate.", "A shell's centre is the mean energy of the middle 80% of its filled states, over all its element's atoms, and its marks are the means around their 10% and 90% points. Its count includes its share of the bonds, so a formally empty shell has one too.", "Energies are from the valence-band top, and states are counted down to −17 eV. A shell may have gaps between its marks, so its centre is a mean and needn't be a level. Weight in a distant band can pull a mark far out, and the centre too.", "The shares of the highest filled and the lowest empty state are means over any states that are degenerate with them. Those within 0.3 eV can differ, since a flatter band nearby can outweigh that state.", "The rest of the states lies in shells that aren't named, such as most elements' outer s, or in no orbital, as between the atoms. Most metals' empty p shells aren't projected on, so their neighbours' counts and shares take in part of that weight.", "The d shell of Sc is wide enough to take in part of the neighbours' states, so its weight in the filled states can be too high.", "These states are calculated without spin–orbit coupling, which would split In 5p."], "caution": "The crystal's structure or ground state is in some doubt; see the notes after the results.", "structure": {"cell": {"a": 3.733, "c": 22.583}, "sites": [["Sc", "3a", 0, 0, 0], ["In", "3a", 0, 0, 0.1703], ["S", "3a", 0, 0, 0.396], ["S", "3a", 0, 0, 0.6016]], "relaxed_in": "r²SCAN", "starting_structure": "a calculated one from the Alexandria database"}, "values": {"filled_shells": {"Sc 3d": {"electrons_per_atom": 1.6, "centre_eV": null, "lower_mark_eV": null, "upper_mark_eV": -1.6}, "In 5s": {"electrons_per_atom": 1.7, "centre_eV": -3.62, "lower_mark_eV": -6.3, "upper_mark_eV": -1.3}, "In 5p": {"electrons_per_atom": 1.0, "centre_eV": null, "lower_mark_eV": null, "upper_mark_eV": -2.3}, "S 3p": {"electrons_per_atom": 4.8, "centre_eV": -3.2, "lower_mark_eV": -5.0, "upper_mark_eV": -1.6}}, "shares_within_0.3_eV_of_the_valence_band_top_percent": {"S 3p": 72, "In 5s": 23, "Sc 3d": 2, "In 5p": 1, "the rest": 3}, "shares_within_0.3_eV_of_the_conduction_band_bottom_percent": {"Sc 3d": 44, "In 5p": 39, "S 3p": 7, "In 5s": 2, "the rest": 8}, "shares_of_the_highest_filled_state_percent": {"S 3p": 74, "In 5s": 24, "the rest": 2}, "shares_of_the_lowest_empty_state_percent": {"Sc 3d": 54, "In 5p": 34, "S 3p": 3, "In 5s": 1, "the rest": 8}}, "ground_state": {"method": "r²SCAN", "program": "our DFT code", "energy_above_hull_meV_per_atom": 57, "magnetic_order": "none"}, "notes_on_the_results": {"notes": ["Part of Sc 3d lies far down, among the s bands, which pull its lower mark down to −10.1 eV, and can pull its centre too, which comes out at −3.60 eV, so neither is given as a value.", "Part of In 5p lies far down, among the s bands, which pull its lower mark down to −13.1 eV, and can pull its centre too, which comes out at −5.52 eV, so neither is given as a value.", "The remaining notes are on the crystal's structure and ground state.", "Another structure of this formula, one built by analogy with a form of TlScS₂, in space group P6_3/mmc, lies 15 meV per atom below the crystal.", "At its size, the gap in r²SCAN is typically 20 to 40% too narrow, by our tests, and can be under half the real one."]}, "run_times": {"this_property": ["Our DFT code, r²SCAN single point with density of states (4 atoms, 9×9×9 k-mesh, 17×17×17 k-mesh for the density of states): 11 s on 16 vCPUs (Intel Xeon)."]}}